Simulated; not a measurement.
{"material": "amorphous SiO₂/largely crystalline HfO₂ with an oxide layer of 75% P and 25% Ti", "family": "dipole layers between amorphous silica and largely crystalline hafnia", "design": {"dopant": "P", "codopant": "Ti", "share": 25}, "added_cations_1e14_per_cm2": {"P": 5.44, "Ti": 1.81}, "method": "Learned potentials made this structure. NEP89 quenched the two films, and PET-MAD relaxed them, and then, with every mass set to 25 u, melted the middle of the stack at 5000 K, held it at 3200 K for 4.5 ps, cooled it to 1400 K in 9 ps and then to 100 K, and relaxed it. r²SCAN at 500 eV (PAW, Γ point, dipole correction) then relaxed it for up to 12 steps, towards 0.12 eV/Å. Atoms tagged 0 stayed where the potentials put them, and those tagged 2 moved as one body. The undoped stacks' and crystalline oxides' values were calculated beforehand in the DFT code, with the same PAW files. A threshold shift is the vacuum step of a blank, which is the same stack with a layer of HfO₂, less this stack's. Each film's order is measured by the strongest Bragg peak of its outermost 12 cations, which is 1 in a perfect crystal. With only that many atoms, even a glass has a sizeable peak by chance. They are mostly atoms that are held during the melt, so either film can be less ordered nearer the layer. A cell counts only if a chain of bonds to oxygen joins the silica to the hafnia. By our own rule, a bond is within 1.25 times the sum of two covalent radii, or 3.1 Å for Ag, Cd, Hg, Tl, Pb, Bi and Po. This test wasn't applied to the blank's cells, or to those of the check against measurements. In trials with P alone, no chain of bonds joined the silica to the hafnia in 3 of 16 cells. The shift of such a cell is that of two separate faces with the oxide between them, and not of a bonded gate stack.", "check_against_measurements": "This method missed its check: for six elements, differences between mean shifts were 0.32 V off, where 0.25 was allowed and predicting no change gives 0.44. That supports a large change's direction, and not its size. The other quantities are unchecked. No measured shift was compared for P. Measured with Ti alone, in other stacks: about +0.25 V for 1 nm of its oxide (Maeng et al., Applied Physics Letters 96, 082905, 2010).", "limits": "There is no silicon channel, gate metal or fixed charge, and the layer was put at the interface by hand. The potentials have no explicit long-range electrostatics. PET-MAD's energies favour large dipoles more than r²SCAN's do, so it probably exaggerates differences between layers. The slab's free faces can set its gap. The melt's height is fixed by an assumed volume for each oxide, which the added thickness mostly repeats.", "zero_of_the_shifts": "The blank only adds HfO₂ to HfO₂, which should shift nothing, yet its vacuum step lies 0.26 ± 0.05 V from that of the stack with no layer, for an unknown cause. So the zero of these shifts is unsure by about that much, and those from the blank were mostly more negative than the measured ones.", "threshold_shift_of_all_cells_V": {"mean": -0.419, "standard_error": 0.09, "cells": 112, "mean_from_the_stack_with_no_layer": -0.178}, "r2SCAN": {"vacuum_step_hafnia_less_silica_eV": -1.783, "slab_gap_eV": 3.291, "highest_filled_state_shares": {"O": 0.97, "Si": 0.01, "Hf": 0.01, "P": 0.01, "Ti": 0.0}, "lowest_empty_state_shares": {"O": 0.2, "Si": 0.0, "Hf": 0.02, "P": 0.02, "Ti": 0.77}, "threshold_shift_V": 0.123, "largest_force_left_eV_per_angstrom": 0.077, "dopants": {"P": {"effective_coordination_number": 3.91, "oxygen_bond_angstrom": 1.536, "share_of_its_oxygens_on_Si": 0.04, "share_of_its_oxygens_on_Hf": 0.83}, "Ti": {"effective_coordination_number": 3.98, "oxygen_bond_angstrom": 1.846, "share_of_its_oxygens_on_Si": 0.0, "share_of_its_oxygens_on_Hf": 0.78}}, "strongest_Bragg_peak_of_the_outermost": {"Hf": 1.0, "Si": 0.59}, "fewest_bonds_to_cut_to_part_the_films": 5, "Si_O_Si_bridges": 46, "oxygens_on_one_Si": 4, "O_O_bonds": 0}, "structure_from_the_learned_potentials": {"cell_angstrom": [10.5, 10.5, 30.0], "elements": "O O O O O O Si O O O O Si O Si O O O O O O Si Si O O O Si O O Si Si O O Si O O O Si Si O O O Si O Si O Si O O O O O Si Si Si O O Si Si O Si O Si O Si O O O Si O O O Si O Hf Hf O O Hf O Hf Hf O O Hf O O Hf O O O O O Hf Hf Hf O O O O O O Hf O Hf O O O Hf O Hf O Hf Hf Hf O O Hf O O O O O O Hf O O O O O O O O Hf O O O Hf Hf O O Hf Hf O O P O O O O O O Ti O P O O O P O O O P O Ti P O O O O O P", "tags": "011100101001001010101011100101000010110010110100011001110010010011011101122211221122222221111111222122221222111221111121211112221121122121222111111111111111111111111111111", "positions_angstrom": [[5.513, 0.102, 5.499], [9.774, 0.682, 9.859], [0.12, 6.475, 12.048], [6.329, 7.023, 10.168], [1.048, 9.253, 6.262], [4.401, 6.578, 8.387], [4.312, 3.443, 9.602], [0.268, 1.223, 5.457], [5.982, 0.808, 17.043], [9.171, 1.807, 7.444], [7.974, 6.078, 5.329], [5.787, 2.435, 13.226], [6.774, 4.021, 6.308], [9.333, 6.546, 8.071], [8.147, 0.212, 11.878], [2.059, 8.61, 8.576], [9.678, 8.79, 10.991], [5.366, 3.629, 8.389], [9.378, 6.569, 9.679], [2.837, 3.448, 8.949], [5.167, 7.662, 9.273], [8.251, 4.642, 6.108], [4.539, 4.718, 10.583], [8.084, 6.917, 12.019], [1.512, 3.581, 14.388], [6.03, 10.327, 8.513], [4.247, 4.987, 6.345], [6.343, 0.1, 10.048], [10.263, 1.562, 8.596], [2.622, 8.871, 10.069], [8.074, 7.434, 7.516], [4.642, 2.486, 6.09], [9.298, 1.867, 5.823], [9.106, 3.44, 5.386], [0.206, 0.286, 12.39], [2.879, 0.58, 5.998], [6.588, 10.416, 11.651], [1.636, 6.231, 11.474], [4.71, 0.629, 7.972], [7.489, 8.835, 5.402], [2.886, 1.225, 12.809], [4.408, 0.924, 6.382], [1.924, 7.748, 10.992], [2.935, 1.356, 11.21], [7.22, 0.104, 7.459], [4.425, 5.093, 12.158], [5.75, 8.758, 8.275], [9.016, 5.047, 7.497], [2.831, 7.26, 6.442], [1.712, 2.49, 11.066], [2.538, 10.432, 10.498], [1.318, 0.357, 6.378], [1.547, 7.996, 7.168], [1.493, 3.567, 9.846], [2.892, 5.686, 12.397], [1.41, 5.104, 10.327], [7.268, 7.373, 6.083], [4.265, 6.544, 6.765], [6.276, 8.864, 12.116], [5.257, 3.793, 6.777], [1.049, 0.831, 7.915], [6.533, 7.292, 11.749], [5.643, 7.14, 6.122], [7.098, 10.354, 5.847], [4.239, 2.061, 10.49], [4.176, 8.47, 10.242], [0.276, 7.023, 7.451], [9.62, 10.394, 11.289], [5.505, 6.291, 12.549], [0.191, 3.068, 9.063], [8.124, 0.929, 5.185], [9.446, 7.203, 11.173], [1.162, 0.952, 15.336], [0.405, 1.892, 24.384], [0.405, 7.147, 24.382], [5.658, 3.045, 24.806], [0.644, 10.144, 18.353], [3.807, 5.12, 20.237], [9.159, 8.296, 24.807], [9.156, 9.732, 23.278], [9.675, 1.124, 18.922], [8.258, 7.687, 14.893], [2.15, 8.294, 24.808], [7.405, 7.148, 24.387], [7.405, 0.642, 22.798], [3.904, 0.642, 22.796], [2.155, 4.481, 23.285], [5.656, 8.296, 24.815], [9.156, 5.854, 24.756], [5.587, 4.755, 21.125], [5.65, 1.857, 20.411], [2.44, 8.275, 17.466], [3.348, 6.541, 17.203], [2.147, 8.637, 19.526], [7.222, 2.261, 16.123], [0.603, 7.589, 20.236], [7.409, 3.369, 22.991], [3.905, 5.894, 22.8], [0.408, 5.885, 22.803], [0.35, 4.333, 16.548], [0.407, 3.359, 22.993], [3.905, 7.144, 24.387], [5.652, 0.604, 24.752], [2.154, 9.729, 23.277], [4.202, 9.477, 19.349], [0.405, 8.609, 22.984], [2.158, 5.852, 24.757], [5.657, 4.485, 23.281], [9.966, 6.644, 16.977], [3.964, 0.585, 20.632], [3.347, 6.918, 19.598], [5.655, 9.733, 23.283], [9.159, 4.483, 23.284], [7.334, 5.593, 20.673], [7.764, 10.327, 19.477], [9.136, 4.947, 21.214], [1.061, 1.676, 13.529], [5.802, 9.962, 21.199], [2.153, 3.041, 24.813], [8.716, 1.798, 17.453], [3.906, 3.367, 22.996], [0.808, 2.439, 19.058], [2.068, 4.812, 21.141], [6.182, 9.048, 19.411], [4.908, 5.506, 18.24], [9.154, 0.602, 24.751], [3.906, 8.616, 22.998], [0.405, 0.635, 22.799], [8.252, 3.763, 14.957], [8.736, 1.923, 20.505], [7.404, 5.895, 22.803], [3.064, 3.692, 18.942], [1.663, 10.049, 16.582], [9.156, 3.044, 24.81], [5.653, 5.854, 24.755], [6.926, 7.363, 20.016], [7.406, 1.898, 24.38], [0.394, 5.72, 20.601], [7.404, 8.616, 22.996], [2.154, 0.6, 24.749], [3.904, 1.894, 24.381], [6.379, 7.693, 15.655], [2.334, 9.82, 21.108], [5.8, 8.879, 17.323], [6.326, 5.071, 17.702], [0.52, 8.774, 15.492], [2.625, 2.185, 20.862], [2.993, 1.173, 18.724], [3.757, 10.265, 16.334], [6.164, 3.898, 16.784], [6.956, 6.298, 17.036], [7.172, 1.08, 20.847], [8.314, 1.42, 14.544], [1.217, 4.762, 15.228], [5.681, 1.003, 12.427], [9.826, 2.845, 13.082], [1.521, 5.811, 18.224], [0.154, 5.456, 17.659], [9.862, 5.01, 18.856], [5.718, 2.162, 14.78], [5.858, 9.608, 15.088], [2.314, 2.399, 19.366], [4.596, 6.937, 15.734], [9.974, 7.382, 15.251], [8.502, 2.769, 13.801], [2.478, 5.396, 15.793], [0.354, 5.842, 14.568], [7.164, 4.661, 18.904], [4.772, 3.694, 12.901], [7.319, 2.975, 12.769], [5.256, 10.145, 16.401]]}, "structure_after_r2SCAN": {"cell_angstrom": [10.5, 10.5, 30.0], "elements": "O O O O O O Si O O O O Si O Si O O O O O O Si Si O O O Si O O Si Si O O Si O O O Si Si O O O Si O Si O Si O O O O O Si Si Si O O Si Si O Si O Si O Si O O O Si O O O Si O Hf Hf O O Hf O Hf Hf O O Hf O O Hf O O O O O Hf Hf Hf O O O O O O Hf O Hf O O O Hf O Hf O Hf Hf Hf O O Hf O O O O O O Hf O O O O O O O O Hf O O O Hf Hf O O Hf Hf O O P O O O O O O Ti O P O O O P O O O P O Ti P O O O O O P", "tags": "011100101001001010101011100101000010110010110100011001110010010011011101122211221122222221111111222122221222111221111121211112221121122121222111111111111111111111111111111", "positions_angstrom": [[5.513, 0.102, 5.499], [9.78, 0.665, 9.848], [0.136, 6.465, 12.094], [6.336, 7.026, 10.168], [1.048, 9.253, 6.262], [4.401, 6.578, 8.387], [4.315, 3.424, 9.601], [0.268, 1.223, 5.457], [6.044, 0.71, 17.107], [9.171, 1.807, 7.444], [7.974, 6.078, 5.329], [5.896, 2.444, 13.284], [6.774, 4.021, 6.308], [9.333, 6.546, 8.071], [8.185, 0.188, 11.879], [2.059, 8.61, 8.576], [9.719, 8.769, 10.97], [5.366, 3.629, 8.389], [9.398, 6.554, 9.684], [2.837, 3.448, 8.949], [5.172, 7.66, 9.271], [8.251, 4.642, 6.108], [4.551, 4.682, 10.605], [8.099, 6.933, 12.017], [1.701, 3.321, 14.601], [6.03, 10.327, 8.513], [4.247, 4.987, 6.345], [6.351, 0.107, 10.051], [10.263, 1.562, 8.596], [2.624, 8.845, 10.07], [8.074, 7.434, 7.516], [4.642, 2.486, 6.09], [9.298, 1.867, 5.823], [9.106, 3.44, 5.386], [0.239, 0.254, 12.37], [2.879, 0.58, 5.998], [6.622, 10.422, 11.648], [1.655, 6.202, 11.507], [4.71, 0.629, 7.972], [7.489, 8.835, 5.402], [2.93, 1.163, 12.8], [4.408, 0.924, 6.382], [1.943, 7.707, 10.994], [2.946, 1.326, 11.199], [7.22, 0.104, 7.459], [4.464, 5.074, 12.175], [5.75, 8.758, 8.275], [9.016, 5.047, 7.497], [2.831, 7.26, 6.442], [1.737, 2.464, 11.072], [2.533, 10.405, 10.495], [1.318, 0.357, 6.378], [1.547, 7.996, 7.168], [1.501, 3.547, 9.863], [2.918, 5.644, 12.422], [1.407, 5.072, 10.37], [7.268, 7.373, 6.083], [4.265, 6.544, 6.765], [6.284, 8.876, 12.108], [5.257, 3.793, 6.777], [1.049, 0.831, 7.915], [6.547, 7.305, 11.746], [5.643, 7.14, 6.122], [7.098, 10.354, 5.847], [4.247, 2.036, 10.483], [4.18, 8.458, 10.245], [0.276, 7.023, 7.451], [9.647, 10.368, 11.269], [5.522, 6.295, 12.543], [0.193, 3.058, 9.085], [8.124, 0.929, 5.185], [9.472, 7.188, 11.179], [1.233, 0.622, 15.323], [0.45, 1.823, 24.579], [0.451, 7.078, 24.577], [5.703, 2.976, 25.001], [0.758, 9.983, 18.449], [3.858, 5.024, 20.436], [9.204, 8.228, 25.002], [9.202, 9.663, 23.473], [9.733, 0.969, 19.051], [8.299, 7.418, 15.01], [2.196, 8.226, 25.003], [7.45, 7.08, 24.582], [7.45, 0.574, 22.993], [3.95, 0.574, 22.991], [2.201, 4.412, 23.48], [5.701, 8.228, 25.01], [9.201, 5.786, 24.951], [5.635, 4.673, 21.331], [5.732, 1.766, 20.596], [2.584, 8.131, 17.603], [3.434, 6.363, 17.383], [2.206, 8.551, 19.656], [7.3, 2.156, 16.221], [0.662, 7.487, 20.37], [7.454, 3.3, 23.186], [3.951, 5.825, 22.995], [0.454, 5.817, 22.998], [0.523, 4.093, 16.722], [0.452, 3.291, 23.188], [3.95, 7.076, 24.582], [5.698, 0.536, 24.947], [2.2, 9.661, 23.472], [4.252, 9.382, 19.528], [0.451, 8.541, 23.179], [2.204, 5.784, 24.952], [5.702, 4.417, 23.476], [9.94, 6.321, 17.065], [4.012, 0.49, 20.821], [3.406, 6.796, 19.738], [5.7, 9.664, 23.478], [9.204, 4.414, 23.48], [7.364, 5.531, 20.887], [7.838, 10.195, 19.643], [9.182, 4.903, 21.398], [1.133, 1.524, 13.597], [5.86, 9.869, 21.378], [2.199, 2.973, 25.009], [8.788, 1.632, 17.58], [3.951, 3.299, 23.191], [0.884, 2.249, 19.22], [2.117, 4.751, 21.343], [6.225, 8.957, 19.573], [4.997, 5.334, 18.438], [9.2, 0.533, 24.946], [3.952, 8.548, 23.193], [0.45, 0.567, 22.994], [8.372, 3.692, 15.106], [8.814, 1.786, 20.638], [7.45, 5.826, 22.998], [3.061, 3.629, 19.14], [1.709, 9.784, 16.645], [9.201, 2.976, 25.006], [5.699, 5.786, 24.95], [6.919, 7.28, 20.218], [7.451, 1.83, 24.575], [0.446, 5.627, 20.774], [7.45, 8.548, 23.191], [2.199, 0.531, 24.944], [3.95, 1.826, 24.576], [6.451, 7.547, 15.828], [2.386, 9.713, 21.276], [5.875, 8.79, 17.485], [6.447, 4.977, 17.924], [0.572, 8.437, 15.642], [2.675, 2.103, 21.06], [3.137, 1.112, 18.938], [3.817, 10.135, 16.456], [6.364, 3.81, 16.988], [7.029, 6.247, 17.297], [7.245, 0.968, 21.015], [8.421, 1.352, 14.647], [1.372, 4.527, 15.392], [5.768, 1.034, 12.455], [9.954, 2.802, 13.239], [1.578, 5.747, 18.307], [0.24, 5.235, 17.794], [10.02, 4.761, 19.027], [5.826, 2.166, 14.846], [5.919, 9.45, 15.226], [2.38, 2.297, 19.558], [4.706, 6.756, 15.92], [10.016, 7.063, 15.337], [8.62, 2.72, 13.935], [2.61, 5.217, 15.936], [0.481, 5.555, 14.684], [7.287, 4.585, 19.13], [4.888, 3.702, 12.94], [7.455, 2.955, 12.895], [5.316, 10.019, 16.524]]}, "notes_on_the_results": {"note": "This is one small cell. Its step scatters from cell to cell by 0.6 to 1.2 V, depending on the layer, so only the mean of many is a prediction. A state's shares are as the DFT code divides it among the atoms, and another division would give other shares. In 32 of the 112 cells in the mean, cutting 3 bonds or fewer would part the two films. The other 80 have a mean shift of −0.44 ± 0.11 V."}, "run_times": ["melt and quench of 2 cells with the learned potential PET-MAD, 64 runs (171 atoms): 2,286 to 6,537 s each on 4 vCPUs (AMD EPYC, Intel Xeon).", "r²SCAN relaxation, 127 runs (171 atoms): 95 to 1,172 s each on 16 vCPUs (AMD EPYC, Intel Xeon).", "HSE06 single point, 3 runs (171 atoms): 509 to 821 s each on 16 vCPUs (AMD EPYC, Intel Xeon)."]}